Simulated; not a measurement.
{"formula": "Ti10PtSb5", "space_group": "I422", "property": "Mössbauer parameters", "of": {"nucleus": "121Sb"}, "method": {"name": "r²SCAN", "program": "dft", "known_error": "In our tests its isomer shifts missed 16 measured ones by 0.5 mm/s on average, and its quadrupole couplings missed 83 measured ones of various elements, three of them Sb's, by 10% in the median."}, "notes": ["The parameters are for atoms at rest. Velocities are for the γ ray of 37.13 keV. The coupling is eQVzz, for the ground level's tabulated quadrupole moment Q of −543 mb (Stone, IAEA, INDC(NDS)-0833, 2021). A site's number counts its element's sites in the structure's order.", "The isomer shift is against InSb, from the density at the nucleus by a straight line that is fitted to the measured shifts of 16 sites. In our tests that line put InSb itself at +0.47 mm/s, and not at zero. How well it ranks similar crystals hasn't been tested.", "Spin–orbit coupling is left out, which can move the gradients at and beside Pt and Sb. In our tests it moved some heavy elements' by next to nothing, and Bi's in Bi₂Se₃ by over half."], "values": {"sites": {"Sb1": {"isomer_shift_mm_per_s": 2.69, "quadrupole_coupling_mm_per_s": -4.19, "Vzz_1e21_V_per_m2": 9.56, "asymmetry": 0, "Vzz_axis": "along c (towards a neighbouring Pt)"}, "Sb2": {"isomer_shift_mm_per_s": 2.29, "quadrupole_coupling_mm_per_s": -5.81, "Vzz_1e21_V_per_m2": 13.2, "asymmetry": 0.55, "Vzz_axis": "at 61° to its shortest bond (to Ti)"}}, "mean_isomer_shift_mm_per_s": 2.37}, "structure": {"cell": {"a": 10.479, "c": 5.289}, "sites": [["Ti", "4c", 0, 0.5, 0], ["Ti", "16k", 0.0765, 0.2233, 0.248], ["Pt", "2a", 0, 0, 0], ["Sb", "2b", 0, 0, 0.5], ["Sb", "8j", 0.1634, 0.6634, 0.25]], "relaxed_in": "r²SCAN", "starting_structure": "a guess, made by putting other elements into another crystal's structure, and relaxing or resizing it with learned potentials"}, "ground_state": {"method": "r²SCAN", "program": "dft", "energy_above_hull_meV_per_atom": 0, "magnetic_order": "none"}, "notes_on_the_results": {"notes": ["By Löwdin's projections, Sb1's valence shell holds 1.50 s and 3.81 p electrons, of which the p orbital along the axis of Vzz holds 1.21 electrons, and the two across it 1.30 each on average; Sb2's valence shell holds 1.52 s and 3.89 p electrons, of which the p orbital along the axis of Vzz holds 1.26 electrons, and the two across it 1.32 each on average. These counts move charge from anions to cations, so they compare only between sites with like neighbours, and to about 0.03 electron. In our tests an imbalance of under 0.2 electron followed the gradient poorly. In a few test crystals an s electron was worth about −19 mm/s of shift, and a p electron +1."]}, "run_times": {"this_property": ["r²SCAN single point with electric field gradients (16 atoms, 648 k-points): 26 s on 16 vCPUs (AMD EPYC).", "r²SCAN single point with electric field gradients (16 atoms, 320 k-points): 53 s on 4 vCPUs (AMD EPYC).", "r²SCAN single point (16 atoms, 320 k-points): 75 s on 4 vCPUs (AMD EPYC).", "Together these used 15 vCPU-minutes."]}}